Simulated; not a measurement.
{"formula": "Sc8CoAg2", "space_group": "Cm", "property": "Bader charges", "method": {"name": "r²SCAN, with Bader's analysis of the density", "program": "our DFT code", "known_error": "In our tests on over 100 crystals, our DFT code's and VASP's mean charges of an element differed by 0.01 e in the median, and by about 0.3 e at most, in perchlorates, where our DFT code's match a calculation with all the electrons."}, "notes": ["Sites are numbered by element in the order of the structure's list, and are given only where an element's atoms differ by 0.05 e or more.", "A Bader charge is not an oxidation state: in a salt it's usually smaller, and in an alloy it also counts how the atoms share the space.", "Our own script averages the atoms' charges, and gives any maximum of the density on a bond between two like atoms of a non-metal or metalloid to those atoms.", "Electrons between the atoms, as in an electride, count as an atom's unless the density has a maximum there.", "The remaining notes are on the crystal's structure and ground state.", "r²SCAN puts the magnetic metals Cr, Fe and Co too low in energy beside many of their compounds, so one that has been made can seem unstable, most of all where that element is among its competing phases."], "caution": "The crystal's structure or ground state is in some doubt; see the notes after the results.", "structure": {"cell": {"a": 6.943, "b": 14.843, "c": 5.538, "beta": 122.73}, "sites": [["Sc", "2a", 0, 0, 0], ["Sc", "2a", 0.4646, 0, 0.6459], ["Sc", "4b", -0.0056, 0.1107, 0.485], ["Sc", "4b", 0.2278, 0.3071, 0.787], ["Sc", "4b", 0.4657, 0.114, 0.123], ["Co", "2a", 0.7205, 0, 0.4917], ["Ag", "4b", 0.2214, 0.2126, 0.2876]], "relaxed_in": "r²SCAN", "starting_structure": "a calculated one from the Alexandria database"}, "values": {"mean_charges_e": {"Sc": 0.95, "Co": -3.02, "Ag": -2.3}, "charges_of_unlike_sites_e": {"Sc1": 0.84, "Sc2": 0.64, "Sc3": 1.04, "Sc4": 1.05, "Sc5": 0.98}, "mean_basin_volumes_Å3": {"Sc": 17.1, "Co": 31.0, "Ag": 36.2}}, "ground_state": {"method": "r²SCAN", "program": "our DFT code", "energy_above_hull_meV_per_atom": 91, "magnetic_order": "ferromagnetic", "kind_of_order_is_decided_in_this_method": false}, "notes_on_the_results": {"notes": ["The remaining notes are on the crystal's structure and ground state.", "The magnetic order is undecided, since a rougher run with opposed spins, which are slight within the atomic spheres, ended near or below parallel spins and wasn't followed up. DFT often gives a metal weak moments that the real one lacks, so this one's may not be real."]}, "run_times": {"this_property": ["Our DFT code, r²SCAN single point with Bader charges (11 atoms, 384 k-points, spin-polarised): 3.0 min on 16 vCPUs (Intel Xeon)."]}}